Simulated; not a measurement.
{"formula": "Bi4GeSe7", "space_group": "P-3m1", "property": "effective masses", "method": {"name": "r²SCAN+rVV10 without spin–orbit coupling or phonons, as the bare bands' conductivity masses, averaged over each edge's carriers at 300 K", "program": "The DFT code and BoltzTraP2 26.3.1", "known_error": "In our tests on two lead chalcogenides, of whose gaps spin–orbit coupling takes much, masses without it were about four times the measured ones or more."}, "notes": ["A carrier's mass is the harmonic mean over directions.", "The distance to the next band is the least at one k-point, among the states within 0.1 eV of the edge.", "The remaining notes are on the crystal's structure and ground state.", "The ground state's two gaps alone don't show whether spin–orbit coupling has inverted the bands.", "Without spin–orbit coupling, the gap in r²SCAN+rVV10 of a compound of Pb, Bi or Po can be far wider than the real one, as it is in PbTe and Bi₂Te₃.", "With spin–orbit coupling a gap in r²SCAN+rVV10 is usually too narrow, unless the bands are inverted, so it needn't be nearer the real one than the gap without."], "caution": "Some of these results are doubtful; see the notes after them.", "values": {"electron_mass_mₑ": 0.2, "electron_masses_by_direction_mₑ": {"in the ab plane": 0.14, "along c": 0.91}, "electron_density_of_states_mass_mₑ": 0.23, "effective_density_of_conduction_states_at_300_K_per_cm3": 2.7e+18, "conduction_bottom_at": "A", "distance_to_the_next_conduction_band_eV": 0.04, "hole_mass_mₑ": 0.36, "hole_masses_by_direction_mₑ": {"in the ab plane": 0.28, "along c": 0.81}, "hole_density_of_states_mass_mₑ": 0.35, "effective_density_of_valence_states_at_300_K_per_cm3": 5.2e+18, "valence_top_at": "A", "distance_to_the_next_valence_band_eV": 0.09}, "structure": {"cell": {"a": 4.114, "c": 22.826}, "sites": [["Bi", "2d", "1/3", "2/3", 0.1542], ["Bi", "2d", "1/3", "2/3", 0.4147], ["Ge", "1a", 0, 0, 0], ["Se", "1b", 0, 0, 0.5], ["Se", "2c", 0, 0, 0.2228], ["Se", "2d", "1/3", "2/3", 0.654], ["Se", "2d", "1/3", "2/3", 0.9321]], "relaxed_in": "r²SCAN+rVV10", "starting_structure": "a calculated one from the Alexandria database"}, "ground_state": {"method": "r²SCAN+rVV10", "program": "dft", "energy_above_hull_meV_per_atom": 16, "magnetic_order": "none"}, "notes_on_the_results": {"notes": ["Spin–orbit coupling, which is left out, takes much of HSE06's gap, so the real masses may be far from these, and even several times lighter.", "Spin–orbit coupling may invert these bands, which would make these masses false."]}, "run_times": {"this_property": ["r²SCAN+rVV10 single point with band energies, 6 runs (12 atoms, 144 k-points): from 7 s (bands at 61 k-points) to 28 s (bands at 320 k-points) on 16 vCPUs (AMD EPYC), summing to 1.7 min.", "BoltzTraP2, band interpolation and Boltzmann transport (12 atoms, 5 bands, 327 irreducible k-points): 16 s on 4 vCPUs (Intel Xeon).", "Together these used 29 vCPU-minutes."]}}